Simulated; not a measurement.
{"formula": "Ba2Sr3", "space_group": "R-3m", "property": "Bader charges", "method": {"name": "r²SCAN, with Bader's analysis of the density", "program": "our DFT code", "known_error": "In our tests on over 100 crystals, our DFT code's and VASP's mean charges of an element differed by 0.01 e in the median, and by about 0.3 e at most, in perchlorates, where our DFT code's match a calculation with all the electrons."}, "notes": ["Sites are numbered by element in the order of the structure's list, and are given only where an element's atoms differ by 0.05 e or more.", "A Bader charge is not an oxidation state: in a salt it's usually smaller, and in an alloy it also counts how the atoms share the space.", "Our own script averages the atoms' charges, and gives any maximum of the density on a bond between two like atoms of a non-metal or metalloid to those atoms."], "caution": "Some of these results are doubtful; see the notes after them.", "structure": {"cell": {"a": 4.407, "c": 54.292}, "sites": [["Ba", "6c", 0, 0, 0.4005], ["Sr", "3a", 0, 0, 0], ["Sr", "6c", 0, 0, 0.199]], "relaxed_in": "r²SCAN", "starting_structure": "a calculated one from the Alexandria database"}, "values": {"mean_charges_e": null}, "ground_state": {"method": "r²SCAN", "program": "our DFT code", "energy_above_hull_meV_per_atom": 0, "magnetic_order": "ferrimagnetic"}, "notes_on_the_results": {"notes": ["A run for this analysis departs from the ground state's: a moment differs by 0.19 μB. So one of the two isn't converged, or they are in different states. For that reason its figures, which follow, don't count as the crystal's values.", "Bader charges, in e, as each element's mean: Ba +0.39 and Sr −0.26.", "Where an element's atoms differ, their charges by site are: Sr1 −0.41 and Sr2 −0.38 to +0.01.", "The atoms' regions have mean volumes, in Å³, of: Ba 53.6 and Sr 65.7.", "The remaining notes are on the crystal's structure and ground state.", "DFT often gives a metal weak moments that the real one lacks, so this one's may not be real."]}, "run_times": {"this_property": ["Our DFT code, r²SCAN single point with Bader charges, 2 runs (5 atoms, 338 k-points, spin-polarised): 15 min each on 4 vCPUs (AMD EPYC)."]}}